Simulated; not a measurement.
{"formula": "Mn", "space_group": "R3c", "property": "orbital make-up of the electronic states", "method": {"name": "r²SCAN, with Löwdin's projections of the states", "program": "our DFT code", "known_error": "In our tests on 61 crystals, our DFT code and VASP agreed within 0.05 eV on a centre and 1 point on a share nine times in ten, but another choice of orbitals often changes a share by 10 to 60% of itself, and typically moves a centre by 0.1 eV, or by 0.3 for an early metal's d and 0.7 for a metal's p."}, "notes": ["Our DFT code projects the states on free atoms' orbitals, made orthogonal by Löwdin's method, and our own script averages over energy, so counts and shares are approximate.", "A shell's centre is the mean energy of the middle 80% of its filled states, over all its element's atoms, and its marks are the means around their 10% and 90% points. Its count includes its share of the bonds, so a formally empty shell has one too.", "Energies are from the Fermi level, and states are counted down to −12 eV. A shell may have gaps between its marks, so its centre is a mean and needn't be a level. Weight in a distant band can pull a mark far out, and the centre too.", "Densities of states are of both spins, and are converged to about 5%, except beside narrow peaks and in dips. Those at the Fermi level are averaged over about 0.1 eV, so beside a steep edge they take in its tail.", "The rest of the states lies in shells that aren't named, such as most elements' outer s, or in no orbital, as between the atoms. Most metals' empty p shells aren't projected on, so their neighbours' counts and shares take in part of that weight.", "The remaining notes are on the crystal's structure and ground state.", "A non-collinear magnetic order, of which none was calculated, may be lower.", "r²SCAN can give a metal moments that are too large, or that the real one lacks, and can choose the wrong order.", "r²SCAN's large moments on Mn made several metals' volumes over 5% too large in our tests."], "values": {"filled_shells": {"Mn 3d": {"electrons_per_atom": 5.6, "centre_eV": -3.24, "lower_mark_eV": -4.6, "upper_mark_eV": -1.2}}, "states_at_the_fermi_level_per_eV_per_atom": 0.55, "mean_states_per_eV_per_atom_in_ranges_from_the_fermi_level": {"−1.5 to 0 eV": 0.65, "−0.3 to 0 eV": 0.54, "0 to 0.3 eV": 0.75, "0 to 1.5 eV": 1.27}, "shares_at_the_fermi_level_percent": {"Mn 3d": 81, "the rest": 19}, "states_at_the_fermi_level_per_eV_per_atom_of_its_element": {"Mn 3d": 0.45}}, "structure": {"cell": {"a": 6.769, "c": 8.648}, "sites": [["Mn", "6a", 0, 0, 0], ["Mn", "18b", 0.0324, 0.2527, 0.2542]], "relaxed_in": "r²SCAN", "starting_structure": "a calculated one from the Open Quantum Materials Database"}, "ground_state": {"method": "r²SCAN", "program": "our DFT code", "energy_above_hull_meV_per_atom": 64, "magnetic_order": "antiferromagnetic"}, "notes_on_the_results": {"notes": ["Within 1.5 eV of the Fermi level the density of states, per eV and atom and averaged over about 0.1 eV, is highest (1.77) at +1.10 eV. Within 1.5 eV of the Fermi level it is lowest (0.34) at −1.40 eV.", "The remaining notes are on the crystal's structure and ground state.", "The crystal's relaxation began in space group Pm-3n with 8 atoms in the primitive cell, and didn't keep that symmetry.", "Another structure of this formula, in space group Im-3m, lies 64 meV per atom below the crystal."]}, "run_times": {"this_property": ["Our DFT code, r²SCAN single point with density of states (8 atoms, 8×8×8 k-mesh, 14×14×14 k-mesh for the density of states, spin-polarised): 84 s on 16 vCPUs (AMD EPYC)."]}}